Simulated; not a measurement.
{"formula": "CaFeV(P2O7)2", "space_group": "P1", "property": "magnetic ordering temperature, exchange couplings and magnons", "method": {"name": "r²SCAN+U (U = 2.5 eV on Fe and 1 eV on V) fit to collinear orders' energies, with a classical Monte Carlo", "program": "The DFT code and UppASD 6.0.2", "known_error": "On oxides and fluorides with a U it was mostly too low, and came within a quarter of the measured ordering temperature for 7 of 9 in our first test but only 1 of 11 in a second, where it gave 0.1 to 2 times the measured one, and it was far too high for a ferromagnetic iodide."}, "notes": ["These values belong to the calculated collinear order, which may well not be the real one, and another order would have others.", "The couplings are from the energies of collinear orders, with the relaxed crystal held. 27 runs were made, in cells of up to 42 atoms. The k-meshes have 20 to 40 points.", "The model leaves out anisotropy, which can hold a collinear order against a small gain.", "The Curie–Weiss temperature is much rougher than an ordering temperature, and can have the wrong sign where couplings compete.", "A coupling's neighbours are the number of such pairs that an atom of its first site has, on average.", "With a U the couplings and magnons may still be too strong. Classical spins order too low, which can hide that in the temperature.", "The remaining notes are on the crystal's structure and ground state.", "In our tests on oxides, the gap in r²SCAN with a U missed measured ones by 0.5 eV on average, and was about as often too wide as too narrow.", "r²SCAN+U can choose the wrong magnetic order, or give one to a crystal that really has none."], "caution": "Some of these results are doubtful; see the notes after them.", "values": {"curie_temperature_K": null, "mean_field_temperature_K": null, "curie_weiss_temperature_K": -11, "model_keeps_the_order": false, "magnon_bandwidth_meV": null, "mean_spins_with_what_they_induce_μB": {"Fe": 5.0, "V": 2.0}, "chief_couplings": [{"pair": "Fe–Fe", "distance_Å": 4.87, "neighbours": 2, "spins": "parallel", "J_meV": -0.55}, {"pair": "Fe–Fe", "distance_Å": 7.06, "neighbours": 2, "spins": "parallel", "J_meV": -0.08}, {"pair": "Fe–Fe", "distance_Å": 7.06, "neighbours": 2, "spins": "parallel", "J_meV": -0.03}, {"pair": "V–V", "distance_Å": 4.87, "neighbours": 2, "spins": "parallel", "J_meV": 0.52}, {"pair": "Fe–V", "distance_Å": 5.03, "neighbours": 1, "spins": "opposed", "J_meV": -0.41}, {"pair": "Fe–V", "distance_Å": 5.2, "neighbours": 1, "spins": "opposed", "J_meV": -0.7}, {"pair": "Fe–V", "distance_Å": 5.54, "neighbours": 1, "spins": "opposed", "J_meV": -0.04}, {"pair": "Fe–V", "distance_Å": 5.98, "neighbours": 1, "spins": "opposed", "J_meV": -0.04}, {"pair": "Fe–V", "distance_Å": 6.27, "neighbours": 1, "spins": "opposed", "J_meV": -0.84}, {"pair": "Fe–V", "distance_Å": 6.36, "neighbours": 1, "spins": "opposed", "J_meV": 0.27}, {"pair": "Fe–V", "distance_Å": 6.36, "neighbours": 1, "spins": "opposed", "J_meV": -0.21}, {"pair": "Fe–V", "distance_Å": 6.8, "neighbours": 1, "spins": "opposed", "J_meV": -0.57}]}, "structure": {"cell": {"a": 4.868, "b": 7.059, "c": 8.245, "alpha": 88.1, "beta": 89.58, "gamma": 69.76}, "sites": [["Ca", "1a", 0.1931, -0.0391, -0.0016], ["Fe", "1a", 0.914, 0.4518, 0.13], ["V", "1a", 0.4863, 0.8822, 0.6069], ["P", "1a", 0.0944, 0.6364, 0.7906], ["P", "1a", 0.3042, 0.6729, 0.3035], ["P", "1a", 0.4949, 0.244, 0.8979], ["P", "1a", 0.9003, 0.079, 0.3955], ["O", "1a", 0.0861, 0.9059, 0.2682], ["O", "1a", 0.0938, 0.0695, 0.5401], ["O", "1a", 0.1175, 0.5421, 0.294], ["O", "1a", 0.2999, 0.2518, 0.0471], ["O", "1a", 0.2821, 0.7714, 0.7794], ["O", "1a", 0.315, 0.4123, 0.7683], ["O", "1a", 0.4447, 0.6673, 0.4642], ["O", "1a", 0.5071, 0.6539, 0.1551], ["O", "1a", 0.5414, 0.0448, 0.8172], ["O", "1a", 0.6345, 1.0248, 0.4386], ["O", "1a", 0.7786, 0.2731, 0.9438], ["O", "1a", 0.8699, 0.6789, 0.6586], ["O", "1a", 0.8301, 0.266, 0.2866], ["O", "1a", 0.973, 0.6528, 0.9632]], "relaxed_in": "r²SCAN+U (U = 2.5 eV on Fe and 1 eV on V)", "starting_structure": "a calculated one from the Alexandria database"}, "ground_state": {"method": "r²SCAN+U", "program": "dft", "energy_above_hull_meV_per_atom": 27, "magnetic_order": "ferrimagnetic", "kind_of_order_is_decided_in_this_method": false}, "notes_on_the_results": {"notes": ["Some of its fitted couplings may be false, so none of these values can be relied on.", "They are fitted to E = −Σ J e·e over pairs of unit vectors, so a positive J favours parallel spins. There are 16 couplings, out to 8.2 Å, which take in those of longer bonds. Of the couplings, 4 are too small to tell from none, and taken as none. The fit has no separate term for 2 bonds within that reach, the shortest at 7.67 Å, so their couplings are either missing or taken in by others. The fit misses the energies by 0.01 meV per spin, where those energies span 2.6 meV per spin.", "All of one atom's couplings add up to: Fe +1.24, V +3.57 meV. In such a sum each counts as positive where it favours this order. In the model, parallel spins lie 2.5 meV per spin above this order, with the structure held.", "Cooled in UppASD, the model ends in a spiral or canted state, 0.05 meV per spin below this order. That gain is 3.7% of the cooled state's energy. In that state the Fe–Fe pairs at 4.87 Å that are parallel in this order have a mean cosine of +0.09, and the Fe–V pairs at 6.36 Å that are opposed in this order have a mean cosine of −0.60.", "In a classical Monte Carlo (UppASD) the cooled state orders at 5.6 K, against 10 K in mean field. Since that state isn't the collinear order that was calculated, neither of its temperatures is given as a value. In a ferrimagnet the Curie–Weiss temperature describes only the susceptibility far above the transition, and says little about the transition itself.", "The fit has strong couplings of opposite signs at about 6.3 Å. They may stand in for a longer bond that it lacks, in which case its ordering temperature and magnons may be far off.", "With the same couplings, quantum spins that all had one S would have mean-field and Curie–Weiss temperatures (S + 1)/S times as large as these classical ones. But the model's moments differ in size, and if the real spins do too, no such factor holds.", "The remaining notes are on the crystal's structure and ground state.", "The crystal's relaxation moved far from the starting structure.", "Another structure of this formula, one from the Materials Project in space group P1 too but with its atoms arranged differently, lies 8 meV per atom below the crystal.", "The magnetic order is undecided, since the lowest states are too close to rank with confidence."]}, "run_times": {"this_property": ["r²SCAN+U single point, 27 runs (spin-polarised): from 14 s (21 atoms, 40 k-points) to 65 s (42 atoms, 36 k-points) on 16 vCPUs, summing to 15 min.", "UppASD, classical Heisenberg Monte Carlo temperature scan with the model's ground state (2 spins and 12 couplings per cell, supercells of some thousands of spins): 36 s on 16 vCPUs (AMD EPYC).", "Together these used 4.3 vCPU-hours."]}}